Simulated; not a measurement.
{"formula": "ZrFe6Sn6", "space_group": "P6/mmm", "property": "Bader charges", "method": {"name": "r²SCAN, with Bader's analysis of the density", "program": "our DFT code", "known_error": "In our tests on over 100 crystals, our DFT code's and VASP's mean charges of an element differed by 0.01 e in the median, and by about 0.3 e at most, in perchlorates, where our DFT code's match a calculation with all the electrons."}, "notes": ["Sites are numbered by element in the order of the structure's list, and are given only where an element's atoms differ by 0.05 e or more.", "A Bader charge is not an oxidation state: in a salt it's usually smaller, and in an alloy it also counts how the atoms share the space.", "Our own script averages the atoms' charges, and gives any maximum of the density on a bond between two like atoms of a non-metal or metalloid to those atoms.", "Electrons between the atoms, as in an electride, count as an atom's unless the density has a maximum there.", "The values leave out spin–orbit coupling.", "The remaining notes are on the crystal's structure and ground state.", "r²SCAN puts the magnetic metals Cr, Fe and Co too low in energy beside many of their compounds, so one that has been made can seem unstable, most of all where that element is among its competing phases. r²SCAN puts grey tin, the reference for Sn, about 0.1 eV per atom too far below white tin, the metal (against the real difference in Mehl et al., arXiv:2010.07168). So a metal's formation energy can be about 0.1 eV too high for each Sn atom, as our fit to measured intermetallics also finds, with a wide scatter. That changes its energy above the hull only where elemental Sn is a competing phase.", "r²SCAN can give a metal moments that are too large, or that the real one lacks, and can choose the wrong order."], "structure": {"cell": {"a": 5.361, "c": 8.937}, "sites": [["Zr", "1a", 0, 0, 0], ["Fe", "6i", 0.5, 0, 0.2478], ["Sn", "2c", "1/3", "2/3", 0], ["Sn", "2d", "1/3", "2/3", 0.5], ["Sn", "2e", 0, 0, 0.328]], "relaxed_in": "r²SCAN", "starting_structure": "a calculated one from the Materials Project"}, "values": {"mean_charges_e": {"Zr": 1.31, "Fe": 0.02, "Sn": -0.24}, "charges_of_unlike_sites_e": {"Sn1": -0.5, "Sn2": 0.04, "Sn3": -0.26}, "mean_basin_volumes_Å3": {"Zr": 15.9, "Fe": 13.2, "Sn": 21.2}}, "ground_state": {"method": "r²SCAN", "program": "our DFT code", "energy_above_hull_meV_per_atom": 59, "magnetic_order": "antiferromagnetic"}, "run_times": {"this_property": ["Our DFT code, r²SCAN single point with Bader charges (13 atoms, 486 k-points, spin-polarised): 97 s on 16 vCPUs (Intel Xeon)."]}}